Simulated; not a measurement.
{"formula": "V2Pd9Sb", "space_group": "P4/mmm", "property": "electric field gradients and quadrupole couplings", "method": {"name": "r²SCAN", "program": "dft", "known_error": "In our tests on 74 crystals, none a known magnet or with a U, 83 quadrupole couplings lay typically 10% from the measured ones, but small ones can be far off, and in four salts with nearly degenerate d orbitals Fe's Mössbauer splittings were mostly 1.6 to 3 times too large."}, "notes": ["Spin–orbit coupling is left out, which can move the gradients at and beside Sb. In our tests it moved some heavy elements' by next to nothing, and Bi's in Bi₂Se₃ by over half.", "The gradients are those of the magnetic state, whose order, uneven filling of the orbitals or slight distortion can give a site a gradient or an asymmetry that the structure's symmetry forbids.", "The remaining notes are on the crystal's structure and ground state.", "r²SCAN can give a metal moments that are too large, or that the real one lacks, and can choose the wrong order."], "caution": "Some of these results are doubtful; see the notes after them.", "values": {"sites": null}, "structure": {"cell": {"a": 3.928, "c": 11.793}, "sites": [["V", "2g", 0, 0, 0.3398], ["Pd", "1c", 0.5, 0.5, 0], ["Pd", "2e", 0, 0.5, 0.5], ["Pd", "2h", 0.5, 0.5, 0.3366], ["Pd", "4i", 0, 0.5, 0.1753], ["Sb", "1a", 0, 0, 0]], "relaxed_in": "r²SCAN", "starting_structure": "a calculated one from the Alexandria database"}, "ground_state": {"method": "r²SCAN", "program": "dft", "energy_above_hull_meV_per_atom": 24, "magnetic_order": "antiferromagnetic"}, "notes_on_the_results": {"notes": ["The gradients are for atoms at rest. Vzz is the tensor's principal value of largest size, in 10²¹ V/m², and η its asymmetry. C_Q is the size of eQVzz/h, for ¹²¹Sb, which has spin 5/2 and Q = −543 mb (Stone, IAEA, INDC(NDS)-0833, 2021). A site's number counts its element's sites in the structure's order. None is given as a value, since a gradient at Sb didn't settle.", "The gradient at Sb didn't settle, since its Vzz of about +1.94 changes by 0.59 on a coarser mesh of k-points.", "Vzz at other sites: V −0.68, Pd1 −9.09, Pd2 −6.41, Pd3 −7.09, Pd4 −8.04.", "At another element's site that isn't called unsure, a coarser mesh of k-points may change the gradient by up to a quarter, or by 0.04 × 10²¹ V/m² where it is small."]}, "run_times": {"this_property": ["r²SCAN single point with electric field gradients, 2 runs (24 atoms, spin-polarised): 99 s (243 k-points) and 3.9 min (512 k-points) on 16 vCPUs (AMD EPYC)."]}}